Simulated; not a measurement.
{"formula": "BaCaMo2O8", "space_group": "I-4m2", "property": "electric field gradients and quadrupole couplings", "method": {"name": "r²SCAN", "program": "dft", "known_error": "In our tests on 74 crystals, 83 quadrupole couplings of various elements lay typically 10% from the measured ones, and within 25% four times in five, though small ones can be far off."}, "notes": ["The gradients are for atoms at rest. Vzz is the tensor's principal value of largest size. A coupling is the size of eQVzz/h, for the isotope's tabulated quadrupole moment Q (Stone, IAEA, INDC(NDS)-0833, 2021). A site's number counts its element's sites in the structure's order.", "The remaining notes are on the crystal's structure and ground state.", "In a wide-gap oxide of Ti, V, Nb, Ta, Mo or W, the gap in r²SCAN is typically 0 to 15% below the measured edge of absorption, by our tests."], "values": {"sites": {"Ba": {"Vzz_1e21_V_per_m2": 7.74, "asymmetry": 0.0, "isotope": "137Ba", "quadrupole_coupling_size_MHz": 44.2, "highest_NQR_line_MHz": 22.1}, "Ca": {"Vzz_1e21_V_per_m2": 0.72, "asymmetry": 0.0, "isotope": "43Ca", "quadrupole_coupling_size_MHz": 0.715, "highest_NQR_line_MHz": 0.153}, "Mo1": {"Vzz_1e21_V_per_m2": -1.44, "asymmetry": 0.0, "isotope": "95Mo", "quadrupole_coupling_size_MHz": 0.768, "highest_NQR_line_MHz": 0.23}, "Mo2": {"Vzz_1e21_V_per_m2": -10.3, "asymmetry": 0.0, "isotope": "95Mo", "quadrupole_coupling_size_MHz": 5.5, "highest_NQR_line_MHz": 1.65}, "O1": {"Vzz_1e21_V_per_m2": 2.13, "asymmetry": 0.4, "Vzz_axis": "towards a neighbouring Mo", "isotope": "17O", "quadrupole_coupling_size_MHz": 1.32, "highest_NQR_line_MHz": 0.383}, "O2": {"Vzz_1e21_V_per_m2": 1.9, "asymmetry": 0.09, "Vzz_axis": "at 24° to its shortest bond (to Mo)", "isotope": "17O", "quadrupole_coupling_size_MHz": 1.18, "highest_NQR_line_MHz": 0.353}}}, "structure": {"cell": {"a": 7.733, "c": 6.872}, "sites": [["Ba", "2a", 0, 0, 0], ["Ca", "2c", 0, 0.5, 0.25], ["Mo", "2b", 0, 0, 0.5], ["Mo", "2d", 0, 0.5, 0.75], ["O", "8i", 0.1852, 0, 0.6524], ["O", "8i", 0.3255, 0, 0.0848]], "relaxed_in": "r²SCAN", "starting_structure": "a calculated one from the Alexandria database"}, "ground_state": {"method": "r²SCAN", "program": "dft", "energy_above_hull_meV_per_atom": 84, "magnetic_order": "none"}, "notes_on_the_results": {"notes": ["By Löwdin's projections, O1's p orbital along the axis of Vzz holds 1.55 electrons, and the two across it 1.64 each on average; O2's p orbital along the axis of Vzz holds 1.55 electrons, and the two across it 1.64 each on average. These counts move charge from anions to cations, so they compare only between sites with like neighbours, and to about 0.03 electron. In our tests an imbalance of under 0.2 electron followed the gradient poorly."]}, "run_times": {"this_property": ["r²SCAN single point with electric field gradients (12 atoms, 192 k-points): 14 s on 4 vCPUs (AMD EPYC).", "r²SCAN single point (12 atoms, 192 k-points): 17 s on 4 vCPUs (AMD EPYC).", "Together these used 2.1 vCPU-minutes."]}}